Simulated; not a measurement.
{"formula": "YScO2Se", "space_group": "P2_1/m", "property": "point defect", "of": {"defect": "F on Se's site"}, "method": {"name": "r²SCAN supercell at one k-point, searched from several starting structures in PBEsol, corrected for its size, and set against HSE06's band edges", "program": "VASP 6.6.1, with our DFT code for the band edges and the permittivity, and pydefect 0.10.1 for the correction"}, "notes": ["Charges from +1 to −1 were calculated, in a supercell of 60 atoms whose images lie 10.1 Å apart. There, at one mean-value k-point, away from Γ, VASP relaxed eleven defect structures with PBEsol, and then, with r²SCAN, the best at each charge that the defect held. A relaxation stops, often at its first step in the second functional, once it is predicted to gain under 4 meV more in the first or 8 meV in the second, and that gain is counted. One that runs out of steps may have up to 50 meV left. The size correction (after Kumagai and Oba) uses a static permittivity of 11 to 21 by axis.", "The remaining notes are on the crystal's structure and ground state.", "The gap in r²SCAN is typically 20 to 30% too narrow, by our tests."], "caution": "Some of these results are doubtful; see the notes after them.", "values": {"host_band_gap_eV": 3.25, "stable_charges": [1, 0, -1], "transition_levels": [{"charges": "+1/0", "above_valence_band_eV": 2.58, "below_conduction_band_eV": 0.67}, {"charges": "0/-1", "above_valence_band_eV": null, "below_conduction_band_eV": null}], "formation_energy_with_fermi_level_at_valence_band_top_eV": {"+1": -0.83, "0": 1.74, "-1": 4.96}, "formation_energy_with_fermi_level_in_mid_gap_eV": 0.79, "growth_for_these_energies": {"favours_the_defect": "most", "chemical_potentials_from_elements_at_0_K_eV": {"F": -5.41, "Se": -2.5}, "in_equilibrium_with": ["solid Y₂Se₃ from the Materials Project", "solid Y₂O₂Se from the Materials Project", "solid Y₃Se₄ (structure by analogy)", "solid Y₂OSeF₂ (structure by analogy)"]}, "unpaired_electrons": {"+1": 0, "0": 1, "-1": 0}, "capture_of_a_carrier": {"charge_before": 0, "captures": "hole", "zero_phonon_line_eV": 2.58, "relaxation_energy_eV": 0.59, "mean_phonon_energy_meV": 53, "huang_rhys_factor": 11.1, "classical_barrier_to_nonradiative_capture_eV": 1.69, "emission_peak_if_radiative_eV": 1.99, "emission_width_at_300_K_eV": 0.47}}, "structure": {"cell": {"a": 6.378, "b": 3.935, "c": 7.322, "beta": 110.66}, "sites": [["Y", "2e", 0.1879, 0.25, 0.4343], ["Sc", "2e", 0.1562, 0.25, 0.9269], ["O", "2e", 0.9691, 0.25, 0.1038], ["O", "2e", 0.9861, 0.25, 0.6333], ["Se", "2e", 0.5328, 0.25, 0.2551]], "relaxed_in": "r²SCAN", "starting_structure": "a calculated one from the Alexandria database"}, "ground_state": {"method": "r²SCAN", "program": "our DFT code", "energy_above_hull_meV_per_atom": 5, "magnetic_order": "none"}, "notes_on_the_results": {"notes": ["Aligned by the mean electrostatic potential, HSE06's valence-band top lies 0.29 eV below r²SCAN's, and its conduction-band bottom 0.25 eV above r²SCAN's, whose gap is 2.70 eV with the supercell's settings. Unless it is said below, a deep level stays put while those edges move, so its depth changes by that edge's shift.", "At the level (+1/0) the electron is localised on a single Sc (one with 4 O and 2 Se neighbours), though it is at the point of spreading. Its energy is taken from the orbital that it fills, in the distorted cell with that orbital empty, since r²SCAN would spread it out, and moves with the conduction-band bottom from r²SCAN to HSE06. The level (0/−1) isn't settled, since if the localised electron comes out too deep, it comes out too near the conduction band. The crossing (+1/−1) doesn't depend on that, and lies 2.89 eV above the valence-band top.", "At a charge of +1, it has 3 Y at 2.30 to 2.58 Å and 1 O at 2.72 Å, where Se had 1 Sc at 2.73 Å, 3 Y at 2.93 to 3.06 Å and 1 O at 3.22 Å (of which 1 Sc is now 3.61 Å away), and lies 1.1 Å off the site. At a charge of −1, it has 3 Y at 2.24 to 2.45 Å and 1 O at 2.64 Å, where Se had 1 Sc at 2.73 Å, 3 Y at 2.93 to 3.06 Å and 1 O at 3.22 Å (of which 1 Sc is now 3.80 Å away), and lies 1.4 Å off the site. At a charge of 0 the defect has the localised electron. 62% of its orbital is on one Sc, with 12% in all on two more Sc, up to 4.4 Å away. The first Sc's 4 bonds to O, of 1.97 to 2.10 Å, lengthen by between 0.00 and 0.14 Å, and its 2 bonds to Se, of 3.15 to 3.18 Å, lengthen by between 0.07 and 0.12 Å.", "These energies put the crystal 5 meV per atom above its competing phases of other formulas, which is within the functional's error, so it is taken as level with them, which narrows the chemical potentials' range or fixes them.", "At a charge of 0 the defect can capture a hole from the valence-band top, which frees 2.58 eV. The atoms then move, and give 0.59 eV to phonons, so the emission peaks at 1.99 eV. Of that relaxation, 0.27 eV is the correction for the cell's size, mostly for the ions' polarisation beyond it. The motion and its forces are only those within the cell. By the forces that set off that motion, the phonons' mean energy is 53 meV, and so the Huang–Rhys factor is 11. That makes the band 0.41 eV wide at half its height in the cold, and 0.47 eV at 300 K. The two states' parabolas cross 1.7 eV up, which is the classical barrier to capture without light. Any error in HSE06's gap passes into these energies. For the capture's relaxation, the trapped electron's structure was relaxed again, with a looser limit on the electron's spread, until its atoms came to rest. It then has 65% of its orbital on its two leading atoms, and is bound 0.02 eV more deeply. Its level and structure as given here, and the energy that is freed, are from before that last step. Stiff modes rule the phonons' mean energy, so the Huang–Rhys factor is a lower bound. In our tests in GaN, this method's emission peaks were 0.15 to 0.9 eV too low.", "These numbers aren't settled, and are only for information. Counted from the valence-band top, the runs put the level (0/−1) at 3.21 eV.", "F₂ and O₂ are taken as no richer than at 1000 K and 1 bar, and all else is at 0 K. With the Fermi level less than 0.83 eV above the valence-band top its energy is below zero, so it would form until it had pushed the Fermi level back.", "Only the nearest neighbours are listed, so longer bonds may be left out. HSE06 often makes so wide a gap too narrow, by a few tenths of an eV or, in the widest, by over 2 eV, so levels may lie further from one edge or both than is given, and one just inside the true gap may be missed. The edges' error also passes into the formation energies of charged states, and of those with a shallow or localised carrier."], "on_the_method": {"known_error": "Twenty donors' levels were 0.15 eV from measured ones on average, but the seven deeper than 0.1 eV were 0.4 off and the worst 1.4; formation energies were 0.5 eV off for Schottky and Frenkel pairs, nearly all in halides, and a like calculation of neutral oxygen vacancies was 0.8 eV off."}}, "run_times": {"this_property": ["Our DFT code, r²SCAN single point (10 atoms, 54 k-points): 9 s on 4 vCPUs (AMD EPYC).", "Our DFT code, HSE06 single point with band energies (10 atoms, 54 k-points, bands at 3 k-points): 46 s on 16 vCPUs (AMD EPYC).", "Our DFT code, r²SCAN single point with band energies (10 atoms, 120 k-points, bands at 4 k-points): 12 s on 4 vCPUs (AMD EPYC).", "Our DFT code, r²SCAN DFPT Γ-point phonons, permittivity and Born charges with their ground state (10 atoms, 54 k-points, further k-points of its own for the field's response): 26 s on 16 vCPUs (AMD EPYC).", "pydefect, finite-size charge corrections, 15 runs: 1 to 4 s each on 4 vCPUs, summing to 34 s.", "Its runs, timed or not, include those on the perfect crystal, and any on an element, but not those behind its hull of competing phases."]}}